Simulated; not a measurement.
{"series": "Core levels of the monoaminosilanes, as free molecules", "what_changes": "the amino group", "about": "These values are gathered from the members' own records, and the series may have further members that aren't given here. A pair of members is compared in the methods that have both. The methods disagree on it if two put it in opposite orders, each by more than any stated margin, and it's otherwise too close to tell if one is within that margin. Signs are counted likewise. A percentage is null where the mean size is within the margin. Agreement between methods doesn't show that they're right.", "quantities": [{"quantity": "Si 2p3/2 binding energy from the vacuum level, in eV", "methods_and_checks": ["Plane-wave PAW DFT in VASP 6.6.1, as the difference of total energies with and without a core hole, corrected on a surface for the hole's periodic images. Each functional takes the same structure, which r²SCAN+rVV10 in our DFT code relaxed, mostly from a learned potential's proposal. Each element's binding energies are tied to one measured line, so the functionals' agreement on their size shows little, and it's their changes between members that test them. The runs have a frozen core, and on our test molecules r²SCAN's 2p shifts of Al, Si, P and S were on average 6 to 7% larger than all-electron PySCF's, by up to 0.6 eV, and some metals' were off by as large a share or more. A small shift whose initial- and final-state parts nearly cancel can be off by a larger one. A member with unlike atoms of an element gives the sort that its note names. Unless the quantity names an element, that atom can be of another element from one member to the next, as the one that binds comes first. Outside metals each face has its own zero, its vacuum level, so a change of binding energy between faces includes that of their potentials, and spectra wouldn't show it as it stands. Members can differ in their site and coverage, and their own records have the known errors."], "members": [{"member": "SiH3(NMe2)", "note": "2p3/2 of Si bonded to 3 H and N", "r²SCAN": 106.71, "HSE06": 106.73, "RPBE": 106.66, "PBEsol": 106.68}, {"member": "SiH3(NEt2)", "note": "2p3/2 of Si bonded to 3 H and N", "r²SCAN": 106.55, "HSE06": 106.57, "RPBE": 106.49, "PBEsol": 106.52}, {"member": "SiH3(NiPr2)", "note": "2p3/2 of Si bonded to 3 H and N", "r²SCAN": 106.41, "HSE06": 106.44, "RPBE": 106.35, "PBEsol": 106.38}, {"member": "SiH3(NsBu2)", "note": "2p3/2 of Si bonded to 3 H and N", "r²SCAN": 106.34, "HSE06": 106.37, "RPBE": 106.27, "PBEsol": 106.31}, {"member": "SiH3(NSi2H6)", "note": "2p3/2 of Si bonded to 3 H and N", "r²SCAN": 107.16, "HSE06": 107.15, "RPBE": 107.08, "PBEsol": 107.11}], "agreement": {"margin": 0.1, "all methods": {"on_each_member's_sign": {"agree": 5, "disagree": 0}, "on_each_pair's_order": {"agree": 9, "disagree": 0, "too_close_to_tell": 1}}, "HSE06 against r²SCAN": {"on_each_member's_sign": {"agree": 5, "disagree": 0}, "on_each_pair's_order": {"agree": 9, "disagree": 0, "too_close_to_tell": 1}, "mean_difference": 0.018, "mean_absolute_difference_as_percent_of_the_mean_size": 0.0, "mean_absolute_difference_in_changes_between_members_as_percent_of_their_mean_size": 4.6}, "RPBE against r²SCAN": {"on_each_member's_sign": {"agree": 5, "disagree": 0}, "on_each_pair's_order": {"agree": 9, "disagree": 0, "too_close_to_tell": 1}, "mean_difference": -0.064, "mean_absolute_difference_as_percent_of_the_mean_size": 0.1, "mean_absolute_difference_in_changes_between_members_as_percent_of_their_mean_size": 3.6}, "PBEsol against r²SCAN": {"on_each_member's_sign": {"agree": 5, "disagree": 0}, "on_each_pair's_order": {"agree": 9, "disagree": 0, "too_close_to_tell": 1}, "mean_difference": -0.034, "mean_absolute_difference_as_percent_of_the_mean_size": 0.0, "mean_absolute_difference_in_changes_between_members_as_percent_of_their_mean_size": 2.1}}}, {"quantity": "C 1s binding energy from the vacuum level, in eV", "methods_and_checks": ["Plane-wave PAW DFT in VASP 6.6.1, as the difference of total energies with and without a core hole, corrected on a surface for the hole's periodic images. Each functional takes the same structure, which r²SCAN+rVV10 in our DFT code relaxed, mostly from a learned potential's proposal. Each element's binding energies are tied to one measured line, so the functionals' agreement on their size shows little, and it's their changes between members that test them. The runs have a frozen core, and on our test molecules r²SCAN's 2p shifts of Al, Si, P and S were on average 6 to 7% larger than all-electron PySCF's, by up to 0.6 eV, and some metals' were off by as large a share or more. A small shift whose initial- and final-state parts nearly cancel can be off by a larger one. A member with unlike atoms of an element gives the sort that its note names. Unless the quantity names an element, that atom can be of another element from one member to the next, as the one that binds comes first. Outside metals each face has its own zero, its vacuum level, so a change of binding energy between faces includes that of their potentials, and spectra wouldn't show it as it stands. Members can differ in their site and coverage, and their own records have the known errors."], "members": [{"member": "SiH3(NMe2)", "note": "1s of C bonded to 3 H and N", "r²SCAN": 291.55, "HSE06": 291.55, "RPBE": 291.48, "PBEsol": 291.54}, {"member": "SiH3(NEt2)", "note": "1s of C bonded to 3 H and C", "r²SCAN": 290.48, "HSE06": 290.49, "RPBE": 290.44, "PBEsol": 290.51}, {"member": "SiH3(NiPr2)", "note": "1s of C bonded to 3 H and C", "r²SCAN": 290.32, "HSE06": 290.33, "RPBE": 290.28, "PBEsol": 290.35}, {"member": "SiH3(NsBu2)", "note": "1s of C bonded to 3 H and C; only 2 of the 4 such atoms", "r²SCAN": 290.3, "HSE06": 290.3, "RPBE": 290.25, "PBEsol": 290.31}], "agreement": {"margin": 0.1, "all methods": {"on_each_member's_sign": {"agree": 4, "disagree": 0}, "on_each_pair's_order": {"agree": 5, "disagree": 0, "too_close_to_tell": 1}}, "HSE06 against r²SCAN": {"on_each_member's_sign": {"agree": 4, "disagree": 0}, "on_each_pair's_order": {"agree": 5, "disagree": 0, "too_close_to_tell": 1}, "mean_difference": 0.005, "mean_absolute_difference_as_percent_of_the_mean_size": 0.0, "mean_absolute_difference_in_changes_between_members_as_percent_of_their_mean_size": 1.0}, "RPBE against r²SCAN": {"on_each_member's_sign": {"agree": 4, "disagree": 0}, "on_each_pair's_order": {"agree": 5, "disagree": 0, "too_close_to_tell": 1}, "mean_difference": -0.05, "mean_absolute_difference_as_percent_of_the_mean_size": 0.0, "mean_absolute_difference_in_changes_between_members_as_percent_of_their_mean_size": 2.6}, "PBEsol against r²SCAN": {"on_each_member's_sign": {"agree": 4, "disagree": 0}, "on_each_pair's_order": {"agree": 5, "disagree": 0, "too_close_to_tell": 1}, "mean_difference": 0.015, "mean_absolute_difference_as_percent_of_the_mean_size": 0.0, "mean_absolute_difference_in_changes_between_members_as_percent_of_their_mean_size": 3.6}}}, {"quantity": "N 1s binding energy from the vacuum level, in eV", "methods_and_checks": ["Plane-wave PAW DFT in VASP 6.6.1, as the difference of total energies with and without a core hole, corrected on a surface for the hole's periodic images. Each functional takes the same structure, which r²SCAN+rVV10 in our DFT code relaxed, mostly from a learned potential's proposal. Each element's binding energies are tied to one measured line, so the functionals' agreement on their size shows little, and it's their changes between members that test them. The runs have a frozen core, and on our test molecules r²SCAN's 2p shifts of Al, Si, P and S were on average 6 to 7% larger than all-electron PySCF's, by up to 0.6 eV, and some metals' were off by as large a share or more. A small shift whose initial- and final-state parts nearly cancel can be off by a larger one. A member with unlike atoms of an element gives the sort that its note names. Unless the quantity names an element, that atom can be of another element from one member to the next, as the one that binds comes first. Outside metals each face has its own zero, its vacuum level, so a change of binding energy between faces includes that of their potentials, and spectra wouldn't show it as it stands. Members can differ in their site and coverage, and their own records have the known errors."], "members": [{"member": "SiH3(NMe2)", "note": "1s of N bonded to 2 C and Si", "r²SCAN": 404.34, "HSE06": 404.37, "RPBE": 404.31, "PBEsol": 404.51}, {"member": "SiH3(NEt2)", "note": "1s of N bonded to 2 C and Si", "r²SCAN": 403.96, "HSE06": 403.99, "RPBE": 403.92, "PBEsol": 404.13}, {"member": "SiH3(NiPr2)", "note": "1s of N bonded to 2 C and Si", "r²SCAN": 403.63, "HSE06": 403.66, "RPBE": 403.59, "PBEsol": 403.81}, {"member": "SiH3(NsBu2)", "note": "1s of N bonded to 2 C and Si", "r²SCAN": 403.56, "HSE06": 403.6, "RPBE": 403.51, "PBEsol": 403.73}, {"member": "SiH3(NSi2H6)", "note": "1s of N bonded to 3 Si", "r²SCAN": 403.87, "HSE06": 403.87, "RPBE": 403.8, "PBEsol": 404.01}], "agreement": {"margin": 0.1, "all methods": {"on_each_member's_sign": {"agree": 5, "disagree": 0}, "on_each_pair's_order": {"agree": 8, "disagree": 0, "too_close_to_tell": 2}}, "HSE06 against r²SCAN": {"on_each_member's_sign": {"agree": 5, "disagree": 0}, "on_each_pair's_order": {"agree": 8, "disagree": 0, "too_close_to_tell": 2}, "mean_difference": 0.026, "mean_absolute_difference_as_percent_of_the_mean_size": 0.0, "mean_absolute_difference_in_changes_between_members_as_percent_of_their_mean_size": 4.2}, "RPBE against r²SCAN": {"on_each_member's_sign": {"agree": 5, "disagree": 0}, "on_each_pair's_order": {"agree": 8, "disagree": 0, "too_close_to_tell": 2}, "mean_difference": -0.046, "mean_absolute_difference_as_percent_of_the_mean_size": 0.0, "mean_absolute_difference_in_changes_between_members_as_percent_of_their_mean_size": 4.8}, "PBEsol against r²SCAN": {"on_each_member's_sign": {"agree": 5, "disagree": 0}, "on_each_pair's_order": {"agree": 8, "disagree": 0, "too_close_to_tell": 2}, "mean_difference": 0.166, "mean_absolute_difference_as_percent_of_the_mean_size": 0.0, "mean_absolute_difference_in_changes_between_members_as_percent_of_their_mean_size": 4.2}}}]}